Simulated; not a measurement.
{"series": "Interstitial H, in a stack of amorphous HfO₂ between Ti₃AlC(001) electrodes, by its depth", "what_changes": "its depth", "about": "These values are gathered from the members' own records, and the series may have further members that aren't given here. A pair of members is compared in the methods that have both. The methods disagree on it if two put it in opposite orders, each by more than any stated margin, and it's otherwise too close to tell if one is within that margin. Signs are counted likewise. A percentage is null where the mean size is within the margin. Agreement between methods doesn't show that they're right.", "quantities": [{"quantity": "the formation energy at the electrode's Fermi level, with atoms from their elements, in eV", "methods_and_checks": ["Plane-wave PAW DFT, with waves that fade out about a cutoff of 510 eV and end at 561, a shifted 2×2×1 k-mesh and 0.2 eV of Gaussian smearing, extrapolated to none. The meta-GGA r²SCAN relaxed all the atoms, and so did the screened hybrid HSE06 for a defect that was put over 3.5 Å into the oxide. The other values, with the meta-GGA LAK's and the GGA PBEsol's, are single points on r²SCAN's structures. Each functional's last run had a search for lower electronic states, and a free spin unless a note says otherwise. A hybrid gives the oxide the widest gap of these, and is the least suited to the metal. Against 10 measured barriers for electrons, in stacks with stoichiometric interfaces, HSE06 was 1.34 eV off on average (42% of their size), mostly too low. That failed our check, as it did no better between like cases than predicting no change. Against 8 measured barriers for electrons, in stacks with oxidised interfaces, HSE06 was 0.80 eV off on average (25% of their size), mostly too low. That failed our check, as it did no better between like cases than predicting no change. A defect's shift of the barrier had the measured sign in 9 of 9 cases in HSE06, as a median over sites, though 7 of those medians were under 0.1 eV. No formation energy or size of a shift was checked. The members also differ in their sites' own bonding. The cell is neutral, so any charge on the defect comes from the electrodes, whose Fermi level sets it. Every value is for this cell's 7.2 × 10¹³ defects per cm², with no correction to a lone defect. Inside the oxide that density favours smaller charges, lowers a positive defect's levels and raises a negative one's. No value has vibrations or temperature."], "members": [{"member": "4.0 Å inside the electrode from interface 1", "note": "In r²SCAN and PBEsol the oxide's inner atoms hold a little charge at the Fermi level, in the tails of the electrode's states or in states of their own. With a free spin HSE06 makes a false magnet of this electrode (0.10 μB on its average atom), so its values here have no spin.", "HSE06": -0.04, "LAK": 0.09, "r²SCAN": -0.04, "PBEsol": -0.26}, {"member": "0.9 Å from the electrode's outer plane at interface 1", "note": "In r²SCAN and PBEsol the oxide's inner atoms hold a little charge at the Fermi level, in the tails of the electrode's states or in states of their own. With a free spin HSE06 makes a false magnet of this electrode (0.10 μB on its average atom), so its values here have no spin.", "HSE06": -0.32, "LAK": -0.35, "r²SCAN": -0.38, "PBEsol": -0.46}, {"member": "9.2 Å from the electrode's outer plane at interface 1, in the amorphous HfO₂", "note": "Its charge state is −1 in HSE06, LAK and r²SCAN. In HSE06 the bonding also changed over 5 Å from the defect (Hf130–O248), which is particular to this model, and the bands' shifts include that dipole. In r²SCAN the oxide's inner atoms hold a little charge at the Fermi level, in the tails of the electrode's states or in states of their own. With a free spin HSE06 makes a false magnet of this electrode (0.10 μB on its average atom), so its values here have no spin. In LAK the spins of far atoms differ from the clean stack's, which adds noise to that energy.", "HSE06": -0.2, "LAK": -0.49, "r²SCAN": -0.32}], "agreement": {"margin": 0.05, "all methods": {"on_each_member's_sign": {"agree": 2, "disagree": 1}, "on_each_pair's_order": {"agree": 2, "disagree": 1}}, "LAK against HSE06": {"on_each_member's_sign": {"agree": 2, "disagree": 0, "too_close_to_tell": 1}, "on_each_pair's_order": {"agree": 2, "disagree": 1}, "mean_difference": -0.0633, "mean_absolute_difference_as_percent_of_the_mean_size": 80.4, "mean_absolute_difference_in_changes_between_members_as_percent_of_their_mean_size": 150.0}, "r²SCAN against HSE06": {"on_each_member's_sign": {"agree": 2, "disagree": 0, "too_close_to_tell": 1}, "on_each_pair's_order": {"agree": 3, "disagree": 0}, "mean_difference": -0.06, "mean_absolute_difference_as_percent_of_the_mean_size": 32.1, "mean_absolute_difference_in_changes_between_members_as_percent_of_their_mean_size": 42.9}, "PBEsol against HSE06": {"on_each_member's_sign": {"agree": 1, "disagree": 0, "too_close_to_tell": 1}, "on_each_pair's_order": {"agree": 1, "disagree": 0}, "mean_difference": -0.18, "mean_absolute_difference_as_percent_of_the_mean_size": 100.0, "mean_absolute_difference_in_changes_between_members_as_percent_of_their_mean_size": 28.6}}}, {"quantity": "the shift of the electron barrier at the nearer interface, in eV", "methods_and_checks": ["Plane-wave PAW DFT, with waves that fade out about a cutoff of 510 eV and end at 561, a shifted 2×2×1 k-mesh and 0.2 eV of Gaussian smearing, extrapolated to none. The meta-GGA r²SCAN relaxed all the atoms, and so did the screened hybrid HSE06 for a defect that was put over 3.5 Å into the oxide. The other values, with the meta-GGA LAK's and the GGA PBEsol's, are single points on r²SCAN's structures. Each functional's last run had a search for lower electronic states, and a free spin unless a note says otherwise. A hybrid gives the oxide the widest gap of these, and is the least suited to the metal. Against 10 measured barriers for electrons, in stacks with stoichiometric interfaces, HSE06 was 1.34 eV off on average (42% of their size), mostly too low. That failed our check, as it did no better between like cases than predicting no change. Against 8 measured barriers for electrons, in stacks with oxidised interfaces, HSE06 was 0.80 eV off on average (25% of their size), mostly too low. That failed our check, as it did no better between like cases than predicting no change. A defect's shift of the barrier had the measured sign in 9 of 9 cases in HSE06, as a median over sites, though 7 of those medians were under 0.1 eV. No formation energy or size of a shift was checked. The members also differ in their sites' own bonding. The cell is neutral, so any charge on the defect comes from the electrodes, whose Fermi level sets it. Every value is for this cell's 7.2 × 10¹³ defects per cm², with no correction to a lone defect. Inside the oxide that density favours smaller charges, lowers a positive defect's levels and raises a negative one's. No value has vibrations or temperature."], "members": [{"member": "4.0 Å inside the electrode from interface 1", "note": "In r²SCAN and PBEsol the oxide's inner atoms hold a little charge at the Fermi level, in the tails of the electrode's states or in states of their own. With a free spin HSE06 makes a false magnet of this electrode (0.10 μB on its average atom), so its values here have no spin.", "HSE06": 0.02, "LAK": 0.03, "r²SCAN": 0.02, "PBEsol": 0.02}, {"member": "0.9 Å from the electrode's outer plane at interface 1", "note": "In r²SCAN and PBEsol the oxide's inner atoms hold a little charge at the Fermi level, in the tails of the electrode's states or in states of their own. With a free spin HSE06 makes a false magnet of this electrode (0.10 μB on its average atom), so its values here have no spin.", "HSE06": 0.04, "LAK": 0.05, "r²SCAN": 0.04, "PBEsol": 0.03}], "agreement": {"margin": 0.02, "all methods": {"on_each_member's_sign": {"agree": 1, "disagree": 0, "too_close_to_tell": 1}, "on_each_pair's_order": {"agree": 0, "disagree": 0, "too_close_to_tell": 1}}, "LAK against HSE06": {"on_each_member's_sign": {"agree": 1, "disagree": 0, "too_close_to_tell": 1}, "on_each_pair's_order": {"agree": 0, "disagree": 0, "too_close_to_tell": 1}, "mean_difference": 0.01, "mean_absolute_difference_as_percent_of_the_mean_size": 33.3, "mean_absolute_difference_in_changes_between_members_as_percent_of_their_mean_size": null}, "r²SCAN against HSE06": {"on_each_member's_sign": {"agree": 1, "disagree": 0, "too_close_to_tell": 1}, "on_each_pair's_order": {"agree": 0, "disagree": 0, "too_close_to_tell": 1}, "mean_difference": 0.0, "mean_absolute_difference_as_percent_of_the_mean_size": 0.0, "mean_absolute_difference_in_changes_between_members_as_percent_of_their_mean_size": null}, "PBEsol against HSE06": {"on_each_member's_sign": {"agree": 1, "disagree": 0, "too_close_to_tell": 1}, "on_each_pair's_order": {"agree": 0, "disagree": 0, "too_close_to_tell": 1}, "mean_difference": -0.005, "mean_absolute_difference_as_percent_of_the_mean_size": 16.7, "mean_absolute_difference_in_changes_between_members_as_percent_of_their_mean_size": null}}}]}